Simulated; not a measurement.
{"formula": "Li2PbNpS4", "space_group": "P2/m", "property": "refractive index and optical absorption", "method": {"name": "r²SCAN by independent particles, moved to HSE06's gap, without excitons, local fields, phonons or spin–orbit coupling", "program": "dft", "known_error": "We have no test on magnets, and in our tests on 54 other crystals with direct gaps over 1.2 eV, it missed the refractive index measured below the gap by 3% on average."}, "notes": ["In a magnet one shift for all transitions is crude, and those within an ion's own shell, which colour many such crystals, are missing. With Pb and Np, spin–orbit coupling could lower the edge by anything from almost nothing to about 1.2 eV, and no value from this spectrum is corrected for that. If p, d or f levels of Pb and Np form a band edge, spin–orbit coupling mixes them, which can brighten a weak or forbidden transition, though not one that parity forbids, and can shrink the spread between polarisations. r²SCAN misplaces the f levels of Np, so the transitions from or to them are unreliable.", "Spin–orbit coupling, which is left out, splits a partly filled f shell, and may change the gap and this spectrum markedly.", "The onsets share the error of HSE06's gap. We have no test on such magnets, and in our tests on four magnetic dioxides of actinides HSE06 missed the measured gap by 0.3 eV on average.", "The remaining notes are on the crystal's structure and ground state.", "A partly filled 5f shell has several states in r²SCAN, and a calculation can end in one that is up to 0.1 eV per atom above the lowest, with another gap and another ranking of the magnetic orders.", "The ground state's moments on neptunium are the spins alone, without the orbital moments that spin–orbit coupling brings. The real moments on neptunium, and their order, may be quite different, or they may vanish.", "r²SCAN puts the filled 5f levels of neptunium too high and the empty ones too low, so the real gap may be much wider than r²SCAN's.", "r²SCAN can choose the wrong magnetic order, or give one to a crystal that really has none."], "caution": "Some of these results are doubtful; see the notes after them.", "structure": {"cell": {"a": 6.612, "b": 3.988, "c": 7.143, "beta": 111.16}, "sites": [["Li", "1a", 0, 0, 0], ["Li", "1f", 0, 0.5, 0.5], ["Pb", "1e", 0.5, 0.5, 0], ["Np", "1g", 0.5, 0, 0.5], ["S", "2m", 0.2469, 0, 0.7149], ["S", "2n", 0.2464, 0.5, 0.2618]], "relaxed_in": "r²SCAN", "starting_structure": "a calculated one from the Alexandria database"}, "values": {"refractive_index_at_long_wavelengths": 2.59, "electronic_permittivity": 6.69, "refractive_index_at_589_nm": 2.8, "refractive_index_at_589_nm_by_polarisation": {"nearly perpendicular to the bc plane": 2.66, "along b": 2.82, "at 5° from c": 2.91}, "birefringence_at_long_wavelengths": 0.229, "birefringence_at_589_nm": 0.249, "abbe_number": null, "onset_of_direct_absorption_at_1_per_μm_eV": 1.79, "onset_above_band_gap_eV": 0.34, "onset_of_direct_absorption_at_10_per_μm_eV": 3.1, "direct_absorption_at_589_nm_per_μm": 2.7, "efficiency_of_an_ideal_solar_cell_0.5_μm_thick_by_direct_absorption_percent": 20.5}, "ground_state": {"method": "r²SCAN", "program": "dft", "energy_above_hull_meV_per_atom": 35, "magnetic_order": "antiferromagnetic"}, "notes_on_the_results": {"notes": ["Every transition is moved up by 0.76 eV, which makes the least direct gap 1.68 eV, as in HSE06. The band gap in HSE06 is 1.45 eV, and without phonons nothing is absorbed between the two.", "The transition across r²SCAN's least direct gap is forbidden or nearly so: its Kane energy 2|p|²/m is under 0.01 eV. The first transition at that point whose mean Kane energy is 1 eV or more lies 2.02 eV higher.", "Some polarisation reaches 1 per μm at 1.77 eV, and at 2.05 eV all of them do, a spread of 0.28 eV. The first polarisation lies at 3° from c and the last perpendicular to the bc plane, 88° apart.", "Up to 9 eV, the mean ε₂, smoothed by 0.1 eV, has a peak of 12 at 5.3 eV.", "Light of 589 nm lies above the direct gap, so the index there is the real part of a complex one, which we haven't tested and which can change fast with the wavelength. The mean index rises by 0.1105 from 656 to 486 nm, for an Abbe number of 16.3, which doesn't count, since the crystal absorbs at or near those wavelengths.", "Sunlight (AM1.5G) offers 30.9 mA/cm² above the band gap of 1.45 eV, of which a film 500 nm thick on a mirror, with no reflection at its front, absorbs 19.5 by direct transitions. With only the radiative loss of a perfect absorber with that gap, a film's efficiency would be 20.5%."]}, "run_times": {"this_property": ["HSE06 single point with band energies, 2 runs (16 atoms, 30 k-points, bands at 10 k-points, spin-polarised): 12 to 13 min each on 16 vCPUs (Intel Xeon).", "PBEsol+U single point, 2 runs (16 atoms, 8 k-points, spin-polarised): 16 s to 1.7 min each on 4 vCPUs (Intel Xeon).", "PBEsol+U search for the lowest filling of the orbitals (16 atoms, 8 k-points, spin-polarised, light settings): 3.6 min on 4 vCPUs (Intel Xeon).", "r²SCAN single point with independent-particle optics, 2 runs (16 atoms, 120 k-points, spin-polarised): 67 s (1 k-point for the optics, 48 empty bands) and 11 min (91 empty bands, k·p interpolation between the k-points) on 16 vCPUs (Intel Xeon).", "Together these used 10 vCPU-hours."]}}